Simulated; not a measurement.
{"formula": "Cs2Sr3I8", "space_group": "C2/m", "property": "Bader charges", "method": {"name": "r²SCAN+rVV10, with Bader's analysis of the density", "program": "our DFT code", "known_error": "In our tests on over 100 crystals, our DFT code's and VASP's mean charges of an element differed by 0.01 e in the median, and by about 0.3 e at most, in perchlorates, where our DFT code's match a calculation with all the electrons."}, "notes": ["A Bader charge is not an oxidation state: in a salt it's usually smaller, and in an alloy it also counts how the atoms share the space.", "Our own script averages the atoms' charges, and gives any maximum of the density on a bond between two like atoms of a non-metal or metalloid to those atoms.", "The values leave out spin–orbit coupling.", "The remaining notes are on the crystal's structure and ground state.", "The gap of a halide in r²SCAN+rVV10 is typically 25 to 35% too narrow, by our tests.", "With spin–orbit coupling a gap in r²SCAN+rVV10 is usually too narrow, so it needn't be nearer the real one than the gap without."], "values": {"mean_charges_e": {"Cs": 0.84, "Sr": 1.55, "I": -0.79}, "mean_basin_volumes_Å3": {"Cs": 40.7, "Sr": 20.6, "I": 59.3}}, "structure": {"cell": {"a": 18.334, "b": 9.583, "c": 8.33, "beta": 107.9}, "sites": [["Cs", "4i", 0.2623, 0, 0.8312], ["Sr", "2a", 0, 0, 0], ["Sr", "4h", 0, 0.2588, 0.5], ["I", "4i", 0.1029, 0, 0.403], ["I", "4i", 0.3827, 0, 0.5383], ["I", "8j", 0.1038, 0.2364, 0.8959]], "relaxed_in": "r²SCAN+rVV10", "starting_structure": "a calculated one from the Alexandria database"}, "ground_state": {"method": "r²SCAN+rVV10", "program": "our DFT code", "energy_above_hull_meV_per_atom": 54, "magnetic_order": "none"}, "notes_on_the_results": {"notes": ["The basins leave out 11% of the cell, where the density is under 0.001 electrons per bohr³."]}, "run_times": {"this_property": ["Our DFT code, r²SCAN+rVV10 single point with Bader charges (13 atoms, 60 k-points): 25 s on 16 vCPUs (Intel Xeon)."]}}